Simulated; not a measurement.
{"formula": "Sr2MnTiO6", "space_group": "P4/mmm", "property": "refractive index and optical absorption", "method": {"name": "r²SCAN+U by independent particles, moved to HSE06's gap, without excitons, local fields, phonons or spin–orbit coupling", "program": "dft", "known_error": "We have no test on magnets, and in our tests on 54 other crystals with direct gaps over 1.2 eV, it missed the refractive index measured below the gap by 3% on average."}, "notes": ["The onsets share the error of HSE06's gap. In our tests on 44 magnetic insulators of 3d metals, HSE06 missed the measured gap, mostly an edge of absorption, by 0.7 eV on average, and was usually too wide.", "The remaining notes are on the crystal's structure and ground state.", "In our tests on oxides, the gap in r²SCAN with a U missed measured ones by 0.5 eV on average, and was about as often too wide as too narrow.", "r²SCAN+U can choose the wrong magnetic order, or give one to a crystal that really has none."], "caution": "Some of these results are doubtful; see the notes after them.", "values": {"refractive_index_at_long_wavelengths": 2.4, "electronic_permittivity": 5.75, "refractive_index_at_589_nm": 2.67, "refractive_index_at_589_nm_by_polarisation": {"across c": 2.75, "along c": 2.5}, "birefringence_at_long_wavelengths": 0.068, "birefringence_at_589_nm": 0.243, "abbe_number": null, "onset_of_direct_absorption_at_1_per_μm_eV": 2.17, "onset_above_band_gap_eV": 0.45, "onset_of_direct_absorption_at_10_per_μm_eV": 2.66, "direct_absorption_at_589_nm_per_μm": 0.079, "efficiency_of_an_ideal_solar_cell_0.5_μm_thick_by_direct_absorption_percent": 14.1}, "structure": {"cell": {"a": 3.859, "c": 7.701}, "sites": [["Sr", "2g", 0, 0, 0.2441], ["Mn", "1c", 0.5, 0.5, 0], ["Ti", "1d", 0.5, 0.5, 0.5], ["O", "2e", 0, 0.5, 0.5], ["O", "2f", 0, 0.5, 0], ["O", "2h", 0.5, 0.5, 0.2444]], "relaxed_in": "r²SCAN+U (U = 1.7 eV on Mn and 1.4 eV on Ti)", "starting_structure": "a calculated one from the Materials Project"}, "ground_state": {"method": "r²SCAN+U", "program": "dft", "energy_above_hull_meV_per_atom": 21, "magnetic_order": "antiferromagnetic"}, "notes_on_the_results": {"notes": ["Every transition is moved up by 1.04 eV, which makes the least direct gap 1.72 eV, as in HSE06. That is also its band gap.", "The transition across r²SCAN+U's least direct gap is forbidden or nearly so: its Kane energy 2|p|²/m is under 0.01 eV. The first transition at that point whose mean Kane energy is 1 eV or more lies 0.87 eV higher.", "Direct absorption that is under 1 per μm, but can still matter in a thick piece, begins at the least direct gap of 1.72 eV.", "Some polarisation reaches 1 per μm at 2.16 eV, and at 2.80 eV all of them do, a spread of 0.64 eV. By axis, it is first reached at 2.16 eV across c and 2.80 eV along c.", "Up to 9 eV, the mean ε₂, smoothed by 0.1 eV, has peaks of 3.3 at 3.1 eV and 8.0 at 6.0 eV.", "Light of 589 nm lies above the direct gap, so the index there is the real part of a complex one, which we haven't tested and which can change fast with the wavelength. The mean index rises by 0.3115 from 656 to 486 nm, for an Abbe number of 5.4, which doesn't count, since the crystal absorbs at or near those wavelengths.", "Sunlight (AM1.5G) offers 22.0 mA/cm² above the band gap of 1.72 eV, of which a film 500 nm thick on a mirror, with no reflection at its front, absorbs 11.0. With only the radiative loss of a perfect absorber with that gap, a film's efficiency would be 14.1%. That is as uncertain as the absorption near the edge.", "The shift exceeds the gap that it corrects, so the strength of the absorption near the edge is uncertain. Where that absorption is strong, the index is uncertain too, even at long wavelengths. In a magnet one shift for all transitions is crude, and those within an ion's own shell, which colour many such crystals, are missing.", "The remaining notes are on the crystal's structure and ground state.", "The crystal lies 21 meV per atom above another structure of this formula, one from the Materials Project in space group Fm-3m."]}, "run_times": {"this_property": ["HSE06 single point with band energies (20 atoms, 32 k-points, bands at 4 k-points, spin-polarised): 49 s on 16 vCPUs (AMD EPYC).", "r²SCAN+U single point with independent-particle optics (20 atoms, 200 k-points, 100-point k-mesh for the optics, 177 bands, k·p interpolation between the k-points, spin-polarised): 47 s on 16 vCPUs (AMD EPYC).", "r²SCAN+U single point with independent-particle optics (20 atoms, 200 k-points, 1 k-point for the optics, 66 empty bands, spin-polarised): 23 s on 16 vCPUs (AMD EPYC).", "Together these used 32 vCPU-minutes."]}}